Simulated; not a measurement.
{"formula": "RbEuPO4", "space_group": "Pnma", "property": "Mössbauer parameters", "of": {"nucleus": "151Eu"}, "method": {"name": "r²SCAN", "program": "dft", "known_error": "In our tests its isomer shifts missed 26 measured ones by 1.3 mm/s on average, of a range of 14."}, "notes": ["The parameters are for atoms at rest. Velocities are for the γ ray of 21.54 keV. The coupling is eQVzz, for the ground level's tabulated quadrupole moment Q of +903 mb (Stone, IAEA, INDC(NDS)-0833, 2021).", "The isomer shift is against EuF₃, from the density at the nucleus by a straight line that is fitted to the measured shifts of 26 sites. It spreads the shifts of Eu(II) about half as widely again as they are measured. For Eu(III) it has held only in oxides and a fluoride. Beside Cl and Br, r²SCAN left that ion partly divalent, and its shift 4 mm/s too low. We haven't compared this nucleus's calculated couplings with measured ones.", "Spin–orbit coupling is left out, which can move the gradients at and beside Eu. In our tests it moved some heavy elements' by next to nothing, and Bi's in Bi₂Se₃ by over half.", "The gradients are those of the magnetic state, whose order, uneven filling of the orbitals or slight distortion can give a site a gradient or an asymmetry that the structure's symmetry forbids.", "The remaining notes are on the crystal's structure and ground state.", "r²SCAN can make the volume of a compound of divalent Eu 5% too small.", "r²SCAN puts europium's filled 4f states too high, so the real gap may be much wider than r²SCAN's.", "r²SCAN can choose the wrong magnetic order, or give one to a crystal that really has none."], "caution": "The crystal's structure or ground state is in some doubt; see the notes after the results.", "values": {"sites": {"Eu": {"isomer_shift_mm_per_s": -15.1, "quadrupole_coupling_mm_per_s": -15.09, "Vzz_1e21_V_per_m2": -12.0, "asymmetry": 0.57, "Vzz_axis": "at 38° to its shortest bond (to O)"}}}, "structure": {"cell": {"a": 7.511, "b": 5.595, "c": 9.776}, "sites": [["Rb", "4c", 0.1483, 0.25, 0.0852], ["Eu", "4c", 0.0019, 0.25, 0.693], ["P", "4c", 0.2217, 0.25, 0.4151], ["O", "4c", 0.0168, 0.25, 0.4235], ["O", "4c", 0.2981, 0.25, 0.5628], ["O", "8d", 0.2161, 0.5226, 0.8383]], "relaxed_in": "r²SCAN", "starting_structure": "a calculated one from the Materials Project"}, "ground_state": {"method": "r²SCAN", "program": "dft", "energy_above_hull_meV_per_atom": 0, "magnetic_order": "ferromagnetic", "kind_of_order_is_decided_in_this_method": false}, "notes_on_the_results": {"notes": ["No hyperfine field is given, since in our tests at Eu and Gd its contact part was 3 to 8 times the whole measured field.", "The remaining notes are on the crystal's structure and ground state.", "The magnetic order is undecided, since the lowest states are too close to rank with confidence.", "The gap depends on the order: in r²SCAN and on the same k-points, another state, with opposed spins and no net moment, has a gap that is 0.18 eV wider."]}, "run_times": {"this_property": ["r²SCAN single point with electric field gradients (28 atoms, 96 k-points, spin-polarised): 44 s on 16 vCPUs (AMD EPYC)."]}}